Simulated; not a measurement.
{"formula": "SrMg2As2", "space_group": "P-3m1", "property": "Seebeck coefficient against doping and temperature", "of": {"carriers": "electrons"}, "method": {"name": "Boltzmann equation at a constant relaxation time, on r²SCAN's bands with spin–orbit coupling and without rVV10", "program": "The DFT code and BoltzTraP2 26.3.1"}, "notes": ["BoltzTraP2 interpolated the bands from 322 k-points that symmetry leaves distinct, and misses further points near the edges by about 2 meV.", "Each mass is that of one parabolic band with as many electrons and the same conductivity or Seebeck coefficient.", "The values without an axis are for grains of all orientations side by side.", "While one sign of carrier conducts, the coefficient depends on how the relaxation time changes with energy, and not on its length. The second set of values has scattering in proportion to the density of states, which in doped crystals missed measurements by more, nearly always falling short, and sometimes had the wrong sign.", "The highest power factor is sought among the dopings of 10¹⁷ to 10²¹ per cm³ that give the coefficient the carriers' own sign, and leave the Fermi level within 0.5 eV of the gap.", "Doping only moves the Fermi level in the static crystal's bands, which is crude at 10²¹ per cm³. Phonon drag and polarons are left out, and whether the crystal can be so doped or so heated isn't calculated.", "The remaining notes are on the crystal's structure and ground state.", "The gap in r²SCAN+rVV10 is typically 20 to 30% too narrow, by our tests."], "caution": "Some of these results are doubtful; see the notes after them.", "structure": {"cell": {"a": 4.401, "c": 7.385}, "sites": [["Sr", "1a", 0, 0, 0], ["Mg", "2d", "1/3", "2/3", 0.3715], ["As", "2d", "1/3", "2/3", 0.738]], "relaxed_in": "r²SCAN+rVV10", "starting_structure": "a calculated one from the Materials Project"}, "values": {"net_doping_per_cm3": [1e+18, 1e+19, 1e+20, 1e+21], "seebeck_coefficient_microvolt_per_K": {"300 K": [-536, -339, -155, -38], "600 K": [-622, -424, -231, -72], "900 K": [-670, -472, -277, -102]}, "seebeck_coefficient_with_scattering_by_density_of_states_microvolt_per_K": {"300 K": [-488, -293, -120, -24], "600 K": [-579, -382, -192, -48], "900 K": [-629, -431, -237, -72]}, "seebeck_coefficient_by_axis_microvolt_per_K": {"a": {"300 K": [-535, -338, -154, -37], "600 K": [-620, -422, -229, -72], "900 K": [-669, -471, -275, -102]}, "c": {"300 K": [-545, -349, -167, -48], "600 K": [-641, -443, -250, -80], "900 K": [-687, -489, -292, -100]}}, "conductivity_over_relaxation_time_1e18_per_ohm_m_s": {"300 K": [0.072, 0.72, 7.1, 65], "600 K": [0.07, 0.7, 6.9, 64], "900 K": [0.067, 0.67, 6.7, 62]}, "conductivity_over_relaxation_time_by_axis_1e18_per_ohm_m_s": {"a": {"300 K": [0.1, 1.0, 9.9, 88], "600 K": [0.097, 0.97, 9.5, 86], "900 K": [0.093, 0.92, 9.2, 84]}, "c": {"300 K": [0.015, 0.15, 1.5, 19], "600 K": [0.016, 0.16, 1.6, 19], "900 K": [0.017, 0.17, 1.7, 18]}}, "undoped_seebeck_coefficient_microvolt_per_K": {"900 K": -354}, "undoped_seebeck_coefficient_with_scattering_by_density_of_states_microvolt_per_K": {"900 K": -220}, "undoped_seebeck_coefficient_by_axis_microvolt_per_K": {"a": {"900 K": -508}, "c": {"900 K": 391}}, "undoped_conductivity_over_relaxation_time_1e18_per_ohm_m_s": {"900 K": 0.00048}, "undoped_conductivity_over_relaxation_time_by_axis_1e18_per_ohm_m_s": {"a": {"900 K": 0.0006}, "c": {"900 K": 0.00025}}, "undoped_carriers_of_each_sign_per_cm3": {"900 K": 4700000000000000.0}, "fermi_level_above_the_conduction_band_bottom_eV": {"300 K": [-0.1, -0.03, 0.04, 0.26], "600 K": [-0.25, -0.13, 0.01, 0.25], "900 K": [-0.42, -0.24, -0.05, 0.24]}, "conductivity_mass_in_electron_masses": {"300 K": [0.39, 0.39, 0.4, 0.43], "600 K": [0.4, 0.4, 0.41, 0.44], "900 K": [0.42, 0.42, 0.42, 0.46]}, "seebeck_mass_in_electron_masses": {"300 K": [1.4, 1.4, 1.4, 1.3], "600 K": [1.4, 1.4, 1.3, 1.2], "900 K": [1.3, 1.3, 1.3, 1.2]}, "highest_power_factor_over_relaxation_time_1e10_W_per_m_K2_s": {"300 K": 17, "600 K": 44, "900 K": 72}, "doping_at_that_power_factor_per_cm3": {"300 K": 1e+20, "600 K": 3e+20, "900 K": 5e+20}, "seebeck_coefficient_at_that_power_factor_microvolt_per_K": {"300 K": -136, "600 K": -146, "900 K": -155}, "gap_of_these_bands_eV": 1.64}, "ground_state": {"method": "r²SCAN+rVV10", "program": "dft", "energy_above_hull_meV_per_atom": 0, "magnetic_order": "none"}, "notes_on_the_results": {"notes": ["The bands have a gap of 1.64 eV, against a gap of 1.73 eV without spin–orbit coupling.", "Within 0.3 eV of their bottom, the conduction bands have minima at M (3 valleys). Valleys with a barrier of under 15 meV between them count as one.", "The undoped values hang on the gap, and the coefficient above all on the assumption that electrons and holes have the same relaxation time. At 900 K they hold only for a perfect crystal, since a real one's defects can outnumber so few carriers. At 900 K the coefficient can be tens of μV/K off, since the sums count no state over 18 kT from the Fermi level. At 300 and 600 K the gap is too wide for the sums to give them."], "on_the_method": {"known_error": "In our only tests with gaps over 1 eV in r²SCAN, on three oxides and TiCoSb, whose gaps reach 2.2 eV, it fell short of all 14 measured coefficients, typically by a third."}}, "run_times": {"this_property": ["r²SCAN single point, 2 runs (5 atoms): 6 s (75 k-points) and 7 s (375 k-points) on 4 vCPUs (AMD EPYC).", "r²SCAN single point with band energies, 2 runs (5 atoms, 75 k-points): 7 s (bands at 25 k-points) and 9 s (bands at 69 k-points) on 4 vCPUs (AMD EPYC).", "r²SCAN+SOC single point with band energies (5 atoms, 75 k-points, bands at 44 k-points): 16 s on 4 vCPUs (AMD EPYC).", "r²SCAN+SOC single point with band energies, 2 runs (5 atoms, 75 k-points): 11 s (bands at 154 k-points) and 14 s (bands at 164 k-points) on 16 vCPUs (AMD EPYC).", "BoltzTraP2, band interpolation and Boltzmann transport (5 atoms, 7 bands, 322 irreducible k-points): 6 s on 4 vCPUs (AMD EPYC).", "BoltzTraP2, band interpolation and search for valleys (5 atoms, 7 bands, 322 irreducible k-points): 6 s on 4 vCPUs (AMD EPYC).", "Together these used 10 vCPU-minutes."]}}